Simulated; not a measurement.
{"formula": "Y2Pt4SnGe3", "space_group": "P-4m2", "property": "relaxed structure and formation energy", "method": {"name": "r²SCAN", "program": "our DFT code", "known_error": "On alloys and other crystals with few anions or none in our tests, it missed measured formation enthalpies by 0.05 eV per atom and volumes by 1.5% on average. Its competing phases and elements may have used any of our builds. Put on one zero, their energies agreed within 0.13 meV per atom in nine of ten, but about one magnetic run in fifty ended in another state."}, "notes": ["A learned potential took the relaxation's first steps, and DFT finished it. No distortion of lower symmetry was looked for, except any that an order of spins or orbitals brings, so the crystal may be unstable against one.", "The values with spin–orbit coupling rest on a further run, with no atom moved. All the others leave it out. In our tests on six compounds, our DFT code and VASP differed by 0.01 eV per atom on average in the coupling's effect on the formation energy.", "The hull is built from a list of measured and predicted phases of these elements, in the same method. Most of those were relaxed by a learned potential and then loosely by DFT, which in a few left the potential's cell as it was.", "In our tests the cohesive energies of 22 transition metals missed by 0.4 eV per atom on average, and a compound carries its elements' errors in proportion.", "The states at the Fermi level are averaged over about 0.1 eV.", "A label such as Pt1 counts that element's sites, in the structure's order.", "The formation energy is relative to hcp Y (ferromagnetic in r²SCAN, unlike the real metal; the moments lower that metal by about 40 meV per Y atom), fcc Pt, grey Sn and diamond Ge.", "Our list of phases has no other structure of this formula, so none was compared.", "r²SCAN puts grey tin, the reference for Sn, about 0.1 eV per atom too far below white tin, the metal (against the real difference in Mehl et al., arXiv:2010.07168). So a metal's formation energy can be about 0.1 eV too high for each Sn atom, as our fit to measured intermetallics also finds, with a wide scatter. That changes its energy above the hull only where elemental Sn is a competing phase."], "structure": {"cell": {"a": 4.158, "c": 11.029}, "sites": [["Y", "2g", 0, 0.5, 0.232], ["Pt", "1a", 0, 0, 0], ["Pt", "1b", 0.5, 0.5, 0], ["Pt", "2g", 0, 0.5, 0.6507], ["Sn", "1c", 0.5, 0.5, 0.5], ["Ge", "1d", 0, 0, 0.5], ["Ge", "2g", 0, 0.5, 0.8684]], "relaxed_in": "r²SCAN", "before_relaxation": {"source": "a calculated one from the Alexandria database", "space_group": "P-4m2", "cell": {"a": 4.251, "c": 10.862}, "sites": [["Y", "2g", 0, 0.5, 0.2315], ["Pt", "1a", 0, 0, 0], ["Pt", "1b", 0.5, 0.5, 0], ["Pt", "2g", 0, 0.5, 0.6487], ["Sn", "1c", 0.5, 0.5, 0.5], ["Ge", "1d", 0, 0, 0.5], ["Ge", "2g", 0, 0.5, 0.8707]]}}, "values": {"formation_energy_eV_per_atom": -0.904, "energy_above_hull_meV_per_atom": 64, "cohesive_energy_eV_per_atom": 5.49, "band_gap_eV": 0.0, "states_at_fermi_level_per_eV_per_atom": 0.63, "unenhanced_sommerfeld_coefficient_mJ_per_K2_per_mol_of_atoms": 1.49, "density_g_per_cm3": 11.27, "volume_Å3_per_atom": 19.07, "magnetic_order": "none", "formation_energy_with_spin_orbit_eV_per_atom": -0.885, "band_gap_with_spin_orbit_eV": 0.0, "states_at_fermi_level_with_spin_orbit_per_eV_per_atom": 0.61, "dimensions_of_bonding": 3, "is_polar": false, "nearest_neighbours_Å": {"Pt–Ge": 2.4, "Pt–Sn": 2.66, "Y–Ge": 3.14}, "neighbours": {"Y": "6 Ge (4 at 3.14 and 2 at 3.61 Å), 8 Pt (4 at 3.21 and 4 at 3.30 Å) and 2 Sn at 3.61 Å [1 more Ge at 4.01 Å]", "Pt1 and Pt2": "4 Ge at 2.54 Å, 4 Pt at 2.94 Å and 4 Y at 3.30 Å", "Pt3": "3 Ge (1 at 2.40 and 2 at 2.66 Å), 2 Sn at 2.66 Å and 4 Y at 3.21 Å", "Sn": "4 Pt at 2.66 Å, 4 Ge at 2.94 Å and 4 Y at 3.61 Å [distorted cuboctahedron]", "Ge1": "4 Pt at 2.66 Å, 4 Sn at 2.94 Å and 4 Y at 3.61 Å [distorted cuboctahedron]", "Ge2": "5 Pt (1 at 2.40 and 4 at 2.54 Å) and 4 Y at 3.14 Å"}, "lowest_mixture_of_other_formulas": [{"formula": "YPt2Ge2", "space_group": "P2_1/c", "share_of_atoms": 0.5, "formation_energy_eV_per_atom": -0.951, "structure_is_by_analogy": true}, {"formula": "YPtGe", "space_group": "Pmmn", "share_of_atoms": 0.3, "formation_energy_eV_per_atom": -1.237, "structure_is_by_analogy": true}, {"formula": "PtSn", "space_group": "P6_3/mmc", "share_of_atoms": 0.2, "formation_energy_eV_per_atom": -0.607, "structure_is_from": "the Materials Project"}], "energy_above_that_mixture_meV_per_atom": 64}, "notes_on_the_results": {"notes": ["No lower state came from starting with parallel or opposed spins."]}, "run_times": {"relaxation_and_ground_state": ["The learned potential PET-MAD, first guess at the structure, which DFT may not use (10 atoms): 16 s on 4 vCPUs (AMD EPYC).", "Our DFT code, r²SCAN single point, 9 runs (10 atoms): from 8 s (196 k-points, light settings) to 35 s (196 k-points, spin-polarised, light settings) on 4 vCPUs (Intel Xeon), summing to 3.3 min.", "Our DFT code, r²SCAN single point, 3 runs (20 atoms, spin-polarised, light settings): from 20 s (98 k-points) to 60 s (108 k-points) on 16 vCPUs, summing to 1.7 min.", "Our DFT code, r²SCAN relaxation (10 atoms, 196 k-points, 8 steps): 73 s on 4 vCPUs (Intel Xeon).", "Our DFT code, r²SCAN single point with band energies (10 atoms, 256 k-points, bands at 115 k-points): 10 s on 16 vCPUs (AMD EPYC).", "Our DFT code, r²SCAN single point with density of states (10 atoms, 147 k-points, 1,176-point k-mesh for the density of states): 43 s on 4 vCPUs (Intel Xeon).", "Our DFT code, r²SCAN+SOC single point with density of states (10 atoms, 147 k-points, 1,176-point k-mesh for the density of states): 33 s on 16 vCPUs (AMD EPYC).", "Together these used 60 vCPU-minutes."]}}